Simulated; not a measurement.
{"formula": "Sr(AsF6)(BF4)", "space_group": "Pnma", "property": "refractive index and optical absorption", "method": {"name": "r²SCAN by independent particles, moved to HSE06's gap, without excitons, local fields, phonons or spin–orbit coupling", "program": "dft", "known_error": "In our tests on 54 crystals with direct gaps over 1.2 eV, it missed the refractive index measured below the gap by 3% on average, while Abbe numbers were about a quarter too high, and absorption near the edge was often only half the measured."}, "notes": ["The onsets rest on HSE06's gap, which is too narrow in such halides, and leave out excitons, which lower a real edge and so take back part of that error. In our tests on five, that gap lay from 1.5 eV under the measured edge of absorption to 0.3 above it.", "The remaining notes are on the crystal's structure and ground state.", "The gap of a halide in r²SCAN is typically 25 to 35% too narrow, by our tests."], "structure": {"cell": {"a": 10.193, "b": 6.051, "c": 11.498}, "sites": [["Sr", "4c", 0.2354, 0.25, 0.1131], ["B", "4c", 0.3616, 0.25, 0.4288], ["As", "4c", 0.4819, 0.25, 0.8043], ["F", "4c", -0.0016, 0.25, 0.0688], ["F", "4c", 0.0781, 0.25, 0.8174], ["F", "4c", 0.3198, 0.25, 0.3129], ["F", "4c", 0.386, 0.25, 0.9293], ["F", "8d", 0.0799, 0.0454, 0.6326], ["F", "8d", 0.1193, 0.5463, 0.245], ["F", "8d", 0.1868, 0.5627, 0.9854]], "relaxed_in": "r²SCAN", "starting_structure": "a guess, made by putting other elements into another crystal's structure, and relaxing or resizing it with learned potentials"}, "values": {"refractive_index_at_long_wavelengths": 1.38, "electronic_permittivity": 1.92, "refractive_index_at_589_nm": 1.39, "birefringence_at_long_wavelengths": 0.002, "birefringence_at_589_nm": 0.002, "abbe_number": 120, "onset_of_direct_absorption_at_1_per_μm_eV": 8.69, "onset_above_band_gap_eV": 0.67, "onset_of_direct_absorption_at_10_per_μm_eV": 9.2, "direct_absorption_at_589_nm_per_μm": 0, "efficiency_of_an_ideal_solar_cell_0.5_μm_thick_by_direct_absorption_percent": 0.0}, "ground_state": {"method": "r²SCAN", "program": "dft", "energy_above_hull_meV_per_atom": 0, "magnetic_order": "none"}, "notes_on_the_results": {"notes": ["Every transition is moved up by 1.60 eV, which makes the least direct gap 8.02 eV, as in HSE06. That is also its band gap.", "The transition across r²SCAN's least direct gap, at Γ, is forbidden or nearly so: its Kane energy 2|p|²/m is under 0.01 eV. The first transition at that point whose mean Kane energy is 1 eV or more lies 0.93 eV higher.", "Direct absorption that is under 1 per μm, but can still matter in a thick piece, begins at the least direct gap of 8.02 eV.", "Some polarisation reaches 1 per μm at 8.64 eV, and at 8.76 eV all of them do, a spread of 0.13 eV. By axis, it is first reached at 8.76 eV along a, 8.64 eV along b and 8.74 eV along c.", "Up to 15 eV, the mean ε₂, smoothed by 0.1 eV, has peaks of 0.96 at 9.5 eV and 3.3 at 13.4 eV."]}, "run_times": {"this_property": ["HSE06 single point with band energies (52 atoms, 12 k-points, bands at 6 k-points): 50 s on 32 vCPUs (AMD EPYC).", "r²SCAN single point with independent-particle optics (52 atoms, 24 k-points, 12-point k-mesh for the optics, 379 bands, k·p interpolation between the k-points): 1.8 min on 16 vCPUs (AMD EPYC).", "r²SCAN single point with independent-particle optics (52 atoms, 24 k-points, 1 k-point for the optics, 125 empty bands): 36 s on 16 vCPUs (AMD EPYC).", "Together these used 65 vCPU-minutes."]}}